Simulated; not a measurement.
{"series": "Wet etching of In(OH)₂(H₂O)–AsH₂, with 1 further water molecule", "what_changes": "the etchant", "about": "These values are gathered from the members' own records, and the series may have further members that aren't given here. A pair of members is compared in the methods that have both. The methods disagree on it if two put it in opposite orders, each by more than any stated margin, and it's otherwise too close to tell if one is within that margin. Signs are counted likewise. A percentage is null where the mean size is within the margin. Agreement between methods doesn't show that they're right.", "quantities": [{"quantity": "the free-energy barrier at 25 °C, in kJ/mol, as the largest rise from the separate reactants, their complex or an intermediate", "methods_and_checks": ["Each cluster is a free molecule, whose name gives the bond that breaks after a dash, or as atoms 1 and 2 of its SMILES, and one step's rate isn't a film's etch rate. The functionals' values are def2-TZVPD single points by PySCF 2.15.1, in SMD water unless another continuum is named, on B3LYP-D4's structures, which a learned potential proposed, and with B3LYP-D4's vibrations. Any CCSD(T) is Psi4 1.11's DLPNO, with MP2's correction to the basis limit and ωB97M-V's solvation. The separate reactants are the cluster alone, and the etchant with its waters, each at 1 mol/L but for water, which is pure. Every method's barrier is along the path whose top is the lowest found by ωB97M-V, though it may start from a minimum beside that path, and every method's highest free energy is on that same path, which needn't be the lowest by the other methods. These calculations missed their check against measurements. ωB97M-V's barriers are 13 kJ/mol (17%) off on average for molecules in water, and order 49 of 53 clearly different pairs rightly, but its differences are about as far off as the measured ones are large. Against films' etch rates it's 27 kJ/mol (30%) off for Si, Ge and their compounds, and 44 (54%) too low for metals' oxides. It orders only 24 of 35 clear pairs of films rightly, and wrongly makes nitride faster than silica in dilute HF, and Ge slower than Si in H₂O₂.", "A metal starts with at most four neighbours here, fewer than it has in many solids, and so may react far more easily than its film. Its levels include its uptake of water, which is taken to be fast, so they aren't like for like with a nonmetal's. It can take up only the case's own few waters, which it shares with any second metal, so it may still have too few.", {"for": ["OH⁻", "H₃O⁺ (hydrolysis)"], "about": "The continuum alone hydrates a small ion too weakly, so with few waters the separate reactants lie too high, by tens of kJ/mol where there are none, and the levels above them are too low. The barrier can still be much higher, with so little water to carry a proton or hydrate the group that leaves."}, {"for": ["OH⁻", "H₃O⁺ (hydrolysis)"], "about": "Water's own path also runs in such a bath, so a barrier above water's doesn't mean that this etchant slows the step."}, {"for": ["H₂O₂, as an oxidant"], "about": "In our oxidations by peroxides, ωB97M-V is on average 14 kJ/mol (about 12% of the barrier) above CCSD(T) at 100 highest saddles whose O–O is over 1.7 Å, by up to 49, but on average level with it at 292 shorter ones. So a barrier with a long O–O is probably too high, and its choice between two mechanisms with unlike O–O lengths is unreliable."}, {"for": ["H₂O₂, as an oxidant"], "about": "The products' complex is the lowest oxidised form that was found, which may lie further steps beyond the last saddle."}], "members": [{"member": "water", "note": "Hydrolysis. Its record lists a doubt.", "ωB97M-V": 104.8, "PBE0-D3(BJ)": 95.0, "r²SCAN-D4": 93.9, "LC-ωPBE-D3(BJ)": 87.2, "CCSD(T)": 113.8, "ωB97M-V in C-PCM": 120.6}, {"member": "OH⁻", "note": "Hydrolysis.", "ωB97M-V": 107.4, "PBE0-D3(BJ)": 113.9, "r²SCAN-D4": 104.9, "LC-ωPBE-D3(BJ)": 105.4, "CCSD(T)": 108.0, "ωB97M-V in C-PCM": 107.9}, {"member": "H₃O⁺ (hydrolysis)", "note": "Hydrolysis.", "ωB97M-V": 115.9, "PBE0-D3(BJ)": 92.2, "r²SCAN-D4": 99.7, "LC-ωPBE-D3(BJ)": 96.0, "ωB97M-V in C-PCM": 142.1}, {"member": "HF", "note": "Binding first.", "ωB97M-V": 103.6, "PBE0-D3(BJ)": 93.0, "r²SCAN-D4": 93.2, "LC-ωPBE-D3(BJ)": 81.8, "CCSD(T)": 109.2, "ωB97M-V in C-PCM": 115.0}, {"member": "H₂O₂, as an oxidant", "note": "Oxidation in several steps.", "ωB97M-V": 120.3, "PBE0-D3(BJ)": 108.2, "r²SCAN-D4": 73.3, "LC-ωPBE-D3(BJ)": 138.4, "ωB97M-V in C-PCM": 128.9}], "agreement": {"margin": 4.0, "all methods": {"on_each_member's_sign": {"agree": 5, "disagree": 0}, "on_each_pair's_order": {"agree": 0, "disagree": 7, "too_close_to_tell": 3}}, "PBE0-D3(BJ) against ωB97M-V": {"on_each_member's_sign": {"agree": 5, "disagree": 0}, "on_each_pair's_order": {"agree": 3, "disagree": 2, "too_close_to_tell": 5}, "mean_difference": -9.94, "mean_absolute_difference_as_percent_of_the_mean_size": 11.4, "mean_absolute_difference_in_changes_between_members_as_percent_of_their_mean_size": 140.9}, "r²SCAN-D4 against ωB97M-V": {"on_each_member's_sign": {"agree": 5, "disagree": 0}, "on_each_pair's_order": {"agree": 2, "disagree": 5, "too_close_to_tell": 3}, "mean_difference": -17.4, "mean_absolute_difference_as_percent_of_the_mean_size": 15.8, "mean_absolute_difference_in_changes_between_members_as_percent_of_their_mean_size": 213.0}, "LC-ωPBE-D3(BJ) against ωB97M-V": {"on_each_member's_sign": {"agree": 5, "disagree": 0}, "on_each_pair's_order": {"agree": 6, "disagree": 1, "too_close_to_tell": 3}, "mean_difference": -8.64, "mean_absolute_difference_as_percent_of_the_mean_size": 14.4, "mean_absolute_difference_in_changes_between_members_as_percent_of_their_mean_size": 219.6}, "ωB97M-V in C-PCM against ωB97M-V": {"on_each_member's_sign": {"agree": 5, "disagree": 0}, "on_each_pair's_order": {"agree": 6, "disagree": 1, "too_close_to_tell": 3}, "mean_difference": 12.5, "mean_absolute_difference_as_percent_of_the_mean_size": 11.3, "mean_absolute_difference_in_changes_between_members_as_percent_of_their_mean_size": 131.7}, "CCSD(T) against ωB97M-V": {"on_each_member's_sign": {"agree": 3, "disagree": 0}, "on_each_pair's_order": {"agree": 0, "disagree": 0, "too_close_to_tell": 3}, "mean_difference": 5.07, "mean_absolute_difference_as_percent_of_the_mean_size": 4.8, "mean_absolute_difference_in_changes_between_members_as_percent_of_their_mean_size": null}}}, {"quantity": "the path's highest free energy above the separate reactants at 25 °C, in kJ/mol", "methods_and_checks": ["Each cluster is a free molecule, whose name gives the bond that breaks after a dash, or as atoms 1 and 2 of its SMILES, and one step's rate isn't a film's etch rate. The functionals' values are def2-TZVPD single points by PySCF 2.15.1, in SMD water unless another continuum is named, on B3LYP-D4's structures, which a learned potential proposed, and with B3LYP-D4's vibrations. Any CCSD(T) is Psi4 1.11's DLPNO, with MP2's correction to the basis limit and ωB97M-V's solvation. The separate reactants are the cluster alone, and the etchant with its waters, each at 1 mol/L but for water, which is pure. Every method's barrier is along the path whose top is the lowest found by ωB97M-V, though it may start from a minimum beside that path, and every method's highest free energy is on that same path, which needn't be the lowest by the other methods. These calculations missed their check against measurements. ωB97M-V's barriers are 13 kJ/mol (17%) off on average for molecules in water, and order 49 of 53 clearly different pairs rightly, but its differences are about as far off as the measured ones are large. Against films' etch rates it's 27 kJ/mol (30%) off for Si, Ge and their compounds, and 44 (54%) too low for metals' oxides. It orders only 24 of 35 clear pairs of films rightly, and wrongly makes nitride faster than silica in dilute HF, and Ge slower than Si in H₂O₂.", "A metal starts with at most four neighbours here, fewer than it has in many solids, and so may react far more easily than its film. Its levels include its uptake of water, which is taken to be fast, so they aren't like for like with a nonmetal's. It can take up only the case's own few waters, which it shares with any second metal, so it may still have too few.", {"for": ["OH⁻", "H₃O⁺ (hydrolysis)"], "about": "The continuum alone hydrates a small ion too weakly, so with few waters the separate reactants lie too high, by tens of kJ/mol where there are none, and the levels above them are too low. The barrier can still be much higher, with so little water to carry a proton or hydrate the group that leaves."}, {"for": ["OH⁻", "H₃O⁺ (hydrolysis)"], "about": "Water's own path also runs in such a bath, so a barrier above water's doesn't mean that this etchant slows the step."}, {"for": ["H₂O₂, as an oxidant"], "about": "In our oxidations by peroxides, ωB97M-V is on average 14 kJ/mol (about 12% of the barrier) above CCSD(T) at 100 highest saddles whose O–O is over 1.7 Å, by up to 49, but on average level with it at 292 shorter ones. So a barrier with a long O–O is probably too high, and its choice between two mechanisms with unlike O–O lengths is unreliable."}, {"for": ["H₂O₂, as an oxidant"], "about": "The products' complex is the lowest oxidised form that was found, which may lie further steps beyond the last saddle."}], "members": [{"member": "water", "ωB97M-V": 104.8, "PBE0-D3(BJ)": 87.6, "r²SCAN-D4": 83.6, "LC-ωPBE-D3(BJ)": 87.2, "CCSD(T)": 113.8, "ωB97M-V in C-PCM": 110.1}, {"member": "OH⁻", "ωB97M-V": 56.9, "PBE0-D3(BJ)": 62.3, "r²SCAN-D4": 48.6, "LC-ωPBE-D3(BJ)": 57.6, "CCSD(T)": 54.5, "ωB97M-V in C-PCM": 23.7}, {"member": "H₃O⁺ (hydrolysis)", "ωB97M-V": 56.2, "PBE0-D3(BJ)": 43.5, "r²SCAN-D4": 45.8, "LC-ωPBE-D3(BJ)": 42.9, "ωB97M-V in C-PCM": 60.7}, {"member": "HF", "ωB97M-V": 72.1, "PBE0-D3(BJ)": 58.7, "r²SCAN-D4": 54.1, "LC-ωPBE-D3(BJ)": 54.4, "CCSD(T)": 83.7, "ωB97M-V in C-PCM": 79.2}, {"member": "H₂O₂, as an oxidant", "ωB97M-V": 118.7, "PBE0-D3(BJ)": 97.0, "r²SCAN-D4": 58.9, "LC-ωPBE-D3(BJ)": 137.4, "ωB97M-V in C-PCM": 118.1}], "agreement": {"margin": 4.0, "all methods": {"on_each_member's_sign": {"agree": 5, "disagree": 0}, "on_each_pair's_order": {"agree": 7, "disagree": 2, "too_close_to_tell": 1}}, "PBE0-D3(BJ) against ωB97M-V": {"on_each_member's_sign": {"agree": 5, "disagree": 0}, "on_each_pair's_order": {"agree": 8, "disagree": 0, "too_close_to_tell": 2}, "mean_difference": -11.9, "mean_absolute_difference_as_percent_of_the_mean_size": 17.2, "mean_absolute_difference_in_changes_between_members_as_percent_of_their_mean_size": 34.0}, "r²SCAN-D4 against ωB97M-V": {"on_each_member's_sign": {"agree": 5, "disagree": 0}, "on_each_pair's_order": {"agree": 8, "disagree": 1, "too_close_to_tell": 1}, "mean_difference": -23.5, "mean_absolute_difference_as_percent_of_the_mean_size": 28.8, "mean_absolute_difference_in_changes_between_members_as_percent_of_their_mean_size": 65.8}, "LC-ωPBE-D3(BJ) against ωB97M-V": {"on_each_member's_sign": {"agree": 5, "disagree": 0}, "on_each_pair's_order": {"agree": 8, "disagree": 0, "too_close_to_tell": 2}, "mean_difference": -5.84, "mean_absolute_difference_as_percent_of_the_mean_size": 16.6, "mean_absolute_difference_in_changes_between_members_as_percent_of_their_mean_size": 52.7}, "ωB97M-V in C-PCM against ωB97M-V": {"on_each_member's_sign": {"agree": 5, "disagree": 0}, "on_each_pair's_order": {"agree": 9, "disagree": 0, "too_close_to_tell": 1}, "mean_difference": -3.38, "mean_absolute_difference_as_percent_of_the_mean_size": 12.4, "mean_absolute_difference_in_changes_between_members_as_percent_of_their_mean_size": 50.0}, "CCSD(T) against ωB97M-V": {"on_each_member's_sign": {"agree": 3, "disagree": 0}, "on_each_pair's_order": {"agree": 3, "disagree": 0}, "mean_difference": 6.07, "mean_absolute_difference_as_percent_of_the_mean_size": 9.8, "mean_absolute_difference_in_changes_between_members_as_percent_of_their_mean_size": 29.2}}}, {"quantity": "the free energy of the whole reaction with the neutral reagent, between separate molecules with no explicit water at 25 °C, in kJ/mol", "methods_and_checks": ["Each cluster is a free molecule, whose name gives the bond that breaks after a dash, or as atoms 1 and 2 of its SMILES, and one step's rate isn't a film's etch rate. The functionals' values are def2-TZVPD single points by PySCF 2.15.1, in SMD water unless another continuum is named, on B3LYP-D4's structures, which a learned potential proposed, and with B3LYP-D4's vibrations. Any CCSD(T) is Psi4 1.11's DLPNO, with MP2's correction to the basis limit and ωB97M-V's solvation. The separate reactants are the cluster alone, and the etchant with its waters, each at 1 mol/L but for water, which is pure.", "Against eight measured equilibria, ωB97M-V's net reactions are 28 kJ/mol (109%) too favourable for the four in which HF replaces a borate's OH, and 6 (47%) off on average for the rest.", {"for": ["HF"], "about": "Against the NBS tables (Wagman et al., J. Phys. Chem. Ref. Data 11, Suppl. 2, 1982), ωB97M-V in SMD hydrates a lone HF 14 kJ/mol (43%) too weakly, and a water 4 kJ/mol (16%) too strongly, which by itself makes the side with HF too high."}], "members": [{"member": "water", "ωB97M-V": 39.3, "PBE0-D3(BJ)": 50.1, "r²SCAN-D4": 41.3, "LC-ωPBE-D3(BJ)": 35.0, "CCSD(T)": 39.5, "ωB97M-V in C-PCM": 41.1}, {"member": "HF", "ωB97M-V": -2.2, "PBE0-D3(BJ)": 9.6, "r²SCAN-D4": -1.9, "LC-ωPBE-D3(BJ)": -8.7, "CCSD(T)": 0.4, "ωB97M-V in C-PCM": 1.5}, {"member": "H₂O₂, as an oxidant", "note": "The form of [OH][In]([OH])(<-[OH2])[O][AsH2] that is used has OH(As)(In) and OH(In) in place of the named form's O(As)(In) and OH₂(In), since none was found that is clearly lower by ωB97M-V.", "ωB97M-V": -264.9, "PBE0-D3(BJ)": -246.2, "r²SCAN-D4": -252.5, "LC-ωPBE-D3(BJ)": -268.7, "CCSD(T)": -273.3, "ωB97M-V in C-PCM": -247.3}], "agreement": {"margin": 4.0, "all methods": {"on_each_member's_sign": {"agree": 2, "disagree": 1}, "on_each_pair's_order": {"agree": 3, "disagree": 0}}, "PBE0-D3(BJ) against ωB97M-V": {"on_each_member's_sign": {"agree": 2, "disagree": 0, "too_close_to_tell": 1}, "on_each_pair's_order": {"agree": 3, "disagree": 0}, "mean_difference": 13.8, "mean_absolute_difference_as_percent_of_the_mean_size": 13.5, "mean_absolute_difference_in_changes_between_members_as_percent_of_their_mean_size": 2.6}, "r²SCAN-D4 against ωB97M-V": {"on_each_member's_sign": {"agree": 2, "disagree": 0, "too_close_to_tell": 1}, "on_each_pair's_order": {"agree": 3, "disagree": 0}, "mean_difference": 4.9, "mean_absolute_difference_as_percent_of_the_mean_size": 4.8, "mean_absolute_difference_in_changes_between_members_as_percent_of_their_mean_size": 4.0}, "LC-ωPBE-D3(BJ) against ωB97M-V": {"on_each_member's_sign": {"agree": 2, "disagree": 0, "too_close_to_tell": 1}, "on_each_pair's_order": {"agree": 3, "disagree": 0}, "mean_difference": -4.87, "mean_absolute_difference_as_percent_of_the_mean_size": 4.8, "mean_absolute_difference_in_changes_between_members_as_percent_of_their_mean_size": 0.9}, "CCSD(T) against ωB97M-V": {"on_each_member's_sign": {"agree": 2, "disagree": 0, "too_close_to_tell": 1}, "on_each_pair's_order": {"agree": 3, "disagree": 0}, "mean_difference": -1.87, "mean_absolute_difference_as_percent_of_the_mean_size": 3.7, "mean_absolute_difference_in_changes_between_members_as_percent_of_their_mean_size": 3.6}, "ωB97M-V in C-PCM against ωB97M-V": {"on_each_member's_sign": {"agree": 2, "disagree": 0, "too_close_to_tell": 1}, "on_each_pair's_order": {"agree": 3, "disagree": 0}, "mean_difference": 7.7, "mean_absolute_difference_as_percent_of_the_mean_size": 7.5, "mean_absolute_difference_in_changes_between_members_as_percent_of_their_mean_size": 5.2}}}]}